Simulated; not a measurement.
{"formula": "ZrPd4Zn5", "space_group": "P4/mmm", "property": "optical response and colour of a metal", "method": {"name": "r²SCAN", "program": "dft", "known_error": "In our tests on 21 metals, its reflectance near 633 nm missed the measured one by 4 percentage points in the median, but by 19 to 28 in copper, TiN and AuAl₂, and in an earlier test by 38 in VN."}, "notes": ["The spectrum is that of independent particles, without local fields or spin–orbit coupling. The free electrons' damping isn't calculated, but taken as 0.1 eV. The transitions between bands are smeared by 0.1 eV, and their lifetimes, which would smooth peaks and dips, are left out.", "A reflectance is a flat surface's at normal incidence, and the colour is that of its mirror reflection in daylight. They and ε are means over polarisations. The film is free-standing and has that mean ε, and the sunlight is AM1.5G. The sphere is far smaller than the wavelength, and a value for a range is a mean over photon energy.", "The lowest plasmon is taken as the first energy at which ε₁ rises through zero with an ε₂ under 2, or under 5 if that zero is sharp. The strongest peak of energy loss can lie far higher. Over 8 eV ε₁ often grazes zero, so the plasmon can be many eV wide, and another zero could have counted. Its energy hasn't been tested against measurement."], "structure": {"cell": {"a": 3.099, "c": 15.393}, "sites": [["Zr", "1a", 0, 0, 0], ["Pd", "2g", 0, 0, 0.2154], ["Pd", "2g", 0, 0, 0.4051], ["Zn", "1d", 0.5, 0.5, 0.5], ["Zn", "2h", 0.5, 0.5, 0.1228], ["Zn", "2h", 0.5, 0.5, 0.3096]], "relaxed_in": "r²SCAN", "starting_structure": "a calculated one from the Alexandria database"}, "values": {"unscreened_plasma_energy_of_free_electrons_eV": 5.14, "least_unscreened_plasma_energy_over_polarisations_eV": 3.71, "polarisation_of_plasmon_and_onset": "across c", "lowest_plasmon_eV": 12.59, "interband_onset_eV": null, "reflectance_percent": {"450 nm": 44, "550 nm": 56, "633 nm": 65, "650 nm": 67}, "permittivity_at_633_nm": {"ε1": -8.3, "ε2": 10}, "interband_ε2": {"0.5 eV": 95, "0.75 eV": 54, "1 eV": 47, "1.25 eV": 27, "1.5 eV": 14, "2 eV": 9.6, "3 eV": 8.7, "5 eV": 6.6}, "plasmonic_quality_−ε1/ε2_at_633_nm": 0.84, "colour_CIELAB": {"L*": 80, "a*": 3, "b*": 12, "C*": 13}, "sunlight_absorbed_by_an_opaque_piece_percent": 32, "daylight_through_a_10_nm_film_percent": 40, "width_of_hyperbolic_range_eV": 0.0, "absorption_of_a_small_sphere_in_water_um2_per_um3": {"400 to 700 nm": 26, "700 to 1350 nm": 3.7}, "mean_interband_ε2_from_800_to_2500_nm": 43}, "ground_state": {"method": "r²SCAN", "program": "dft", "energy_above_hull_meV_per_atom": 42, "magnetic_order": "none"}, "notes_on_the_results": {"notes": ["The free electrons' plasma energy is 5.14 eV (5.7 across c and 3.7 along c). The plasmon is given for light polarised across c, where the crystal conducts best. That polarisation's ε₁ first rises through zero at 2.81 eV, but with an ε₂ of 8.4 that is too damped to count as a plasmon. The lowest zero that is sharp, or has little loss, is the plasmon at 12.59 eV.", "For light polarised across c, the ε₂ of the transitions between bands is already over 1 at 0.3 eV, the lowest energy that is looked at, so no onset is given. A clear window, in which it stays under 1 just above the plasmon, is looked for only where the plasmon lies under 5 eV.", "At 633 nm, by axis, ε is −9.8 + 9.0i across c and −5.5 + 12i along c. Depending on the polarisation, it reflects 69% across c and 57% along c, a contrast of 12 points.", "The absorption of a small sphere of it in water has no strong, clear peak between 0.5 and 5 eV, but rises to 64 μm² per μm³ by 5 eV. The sphere's plasmon needs ε₁ near −3.5 and a small ε₂.", "From 4.56 eV to 5.74 eV, ε₁ is negative for one polarisation and positive for another, and that is the widest of several such stretches. But to count as hyperbolic it has to be larger in size than ε₂ in both, and no such range is 0.05 eV wide. Within that stretch it comes nearest at 5.16 eV, where ε is −1.3 + 6.4i across c and 1.7 + 6.0i along c."]}, "run_times": {"this_property": ["r²SCAN single point with independent-particle optics (10 atoms, 392 k-points, 148 bands, k·p interpolation between the k-points): 2.5 min on 4 vCPUs (AMD EPYC)."]}}